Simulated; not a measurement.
{"material": "Fm-3m YSe(100) on P4/mmm TiAlN₂(001) [rock salt (100)]", "family": "joints between two conductors", "design": {"substrate": "TiAlN2", "film": "YSe", "fit": 1}, "method": "One abrupt interface between two stoichiometric slabs in vacuum, at 0 K, with the film strained to the substrate. Indices are on the axes of each space group's standard setting. Each crystal was relaxed beforehand in r²SCAN+rVV10 in VASP. The learned potential PET-MAD ranked its faces and endings, and with D3 chose the arrangement, and but for magnetic metals and some other magnets set the film's thinning and inner displacements and each slab's far face, which DFT holds as they are. r²SCAN+rVV10 in our DFT code (PAW, 480 eV, dipole correction) relaxed up to 6 Å on each side of the interface, and the same atoms of each slab alone, for up to three pairs of endings. The values are those of the pair with the highest work of separation less the cost of its two cuts, which is the potential's less what the bare slabs gain in DFT.", "check_against_measurements": {"summary": "The works were compared with published values for 30 pairs. The 6 pairs of solid elements, whose values rest on estimated surface energies, were 0.27 J/m² off (root mean square), but the 24 of a metal on a carbide, nitride or boride, mostly measured as liquid drops and then raised by 28% (the median by which the solid metals' calculated surface energies exceed their liquids' measured surface tensions), were 1.3 J/m² too high on average, and their differences hardly beat predicting none (1.15 against 1.26 J/m²). The work functions of 41 faces, nearly all of elements, were 0.31 eV off, and 0.11 eV too low on average. Works between other compounds, and the distance, are unchecked. About a fifth of the library was added after this comparison: most of its magnets, ordered alloys and semimetals, every crystal of over 24 atoms, and those with Pr, Nd or a noble gas.", "properties": {"work of separation": {"bar": "missed, with an error in a change of 1.18 J/m², against a bar of 0.45 and 1.44 for predicting no change", "least_change_taken_as_resolved": "1.45 J/m²"}, "contact potential": {"bar": "missed, with an error in a change of 0.41 eV, against a bar of 0.30 and 0.82 for predicting no change", "least_change_taken_as_resolved": "0.45 eV"}}}, "warnings": ["Under this face, TiAlN₂'s ordered cell has planes with unlike shares of Al and Ti, where a random alloy's are alike. So its bare levels and the values belong to this ordering and ending, and needn't be the alloy's.", "TiAlN₂ is a small ordered cell, which stands for a crystal whose mixed atoms are usually disordered.", "Nothing tests how far the two crystals would react in time, or whether this interface could be grown. Other faces, endings or oxygen contents can give very different values."], "substrate": {"formula": "TiAlN2", "space_group": "P4/mmm", "lattice_lengths_A": [2.923, 2.923, 4.207], "face": "(001)", "cells_in_the_ending": 1, "outer_planes_before_relaxing": "TiN, AlN at 2.1 Å", "on_the_relaxed_bare_face": "each element's outermost atom lies at a depth of 0.0 Å for N, 0.0 Å for Ti and 2.1 Å for Al", "bare_work_function_eV": 1.64}, "film": {"formula": "YSe", "space_group": "Fm-3m", "lattice_lengths_A": [5.742, 5.742, 5.742], "face": "(100)", "cells_in_the_ending": 1, "outer_planes_before_relaxing": "YSe, YSe at 2.9 Å", "on_the_relaxed_bare_face": "each element's outermost atom lies at a depth of 0.0 Å for Se and 0.4 Å for Y", "note": "The lattice lengths are the unstrained crystal's, and the bare levels the strained film's.", "bare_work_function_eV": 2.6}, "fit": "1 cell of YSe(100) on 2 of TiAlN₂(001), with [01-1] along [110], in 17.1 Å² and 34 atoms; the film is strained by +1.8% and +1.8% in the plane and −0.3% along its normal", "values": {"work_of_separation_J_per_m2": 1.32, "shortest_distance_across_A": 2.6, "contact_potential_eV": 0.96}, "standard_errors": {}, "definitions": {"work_of_separation_J_per_m2": "The energy to part the interface into two relaxed slabs, with the film still strained.", "shortest_distance_across_A": "The shortest distance between an atom of the substrate and one of the film.", "contact_potential_eV": "The film's work function less the substrate's, on the bare faces that join."}, "search": ["the learned potential PET-MAD, with D3's dispersion, relaxed 32 placings of 2 pairs of endings, and has a work of separation of 0.92 J/m² for this one", "TiAlN₂ ends, before relaxing and in one cell of its face, in TiN, AlN at 2.1 Å", "YSe ends, before relaxing and in one cell of its face, in YSe, YSe at 2.9 Å", "TiAlN₂'s indices are on its ordered cell's axes, and its (001) is the (100) face of its parent rock salt"], "other_endings": ["in the same DFT with TiAlN₂ ending in AlN, TiN at 2.1 Å, which ranks 0.34 J/m² behind: contact potential +0.04 eV and work of separation 0.97 J/m², with a bare work function of 2.56 eV for TiAlN₂ and Y–N nearest across (its joined cell's furthest atom, of N, moved 0.16 Å)"], "bonding": "shortest distance across 2.60 Å (Y–N, the film's atom first); contacts within 1.17 times their covalent radii and 0.7 Å of both atoms' shortest: Y–N 5.9 per nm² at 2.60 Å", "structure": {"cell_A": [[2.923, 2.923, 0.0], [-2.923, 2.923, 0.0], [0.0, 0.0, 38.4]], "symbols": "Al N Ti N Al N Ti N Al N Ti N Al N Ti N Al N Ti N Al N Ti N Y Se Y Se Y Se Y Se Y Se", "substrate_atoms": 24, "positions_from_the_learned_potential_A": [[-0.0, 0.0, 6.88], [1.46, 1.46, 6.79], [1.46, 1.46, 8.95], [2.92, 2.92, 8.96], [0.0, 0.0, 11.03], [1.46, 1.46, 11.03], [-1.46, 4.38, 13.12], [0.0, 5.85, 13.12], [-2.92, 2.92, 15.21], [-1.46, 4.38, 15.19], [1.44, 1.48, 17.32], [-2.92, 2.92, 17.37], [-0.0, 2.93, 6.88], [1.46, 4.39, 6.79], [1.46, 4.38, 8.95], [-0.0, 2.92, 8.96], [-0.0, 2.92, 11.03], [1.46, 4.39, 11.03], [1.46, 4.38, 13.11], [0.0, 2.92, 13.1], [0.0, 2.92, 15.18], [-1.46, 1.46, 15.18], [1.48, 4.37, 17.24], [0.0, 2.92, 17.09], [-2.46, 2.54, 31.24], [0.46, 2.54, 31.61], [0.47, 2.53, 28.66], [-2.46, 2.53, 28.53], [-2.46, 2.53, 25.74], [0.47, 2.53, 25.74], [0.47, 2.53, 22.85], [-2.46, 2.53, 22.89], [-2.56, 2.62, 20.03], [0.42, 2.55, 20.05]], "relaxed_positions_A": [[-0.0, 0.0, 6.88], [1.46, 1.46, 6.79], [1.46, 1.46, 8.95], [2.92, 2.92, 8.96], [0.0, 0.0, 11.03], [1.46, 1.46, 11.03], [-1.46, 4.39, 13.14], [-0.0, 5.85, 13.12], [-2.93, 2.93, 15.29], [-1.46, 4.39, 15.24], [1.45, 1.47, 17.36], [-2.93, 2.93, 17.41], [-0.0, 2.93, 6.88], [1.46, 4.39, 6.79], [1.46, 4.38, 8.95], [-0.0, 2.92, 8.96], [0.0, 2.92, 11.03], [1.46, 4.39, 11.03], [1.46, 4.39, 13.14], [-0.0, 2.92, 13.12], [-0.0, 2.93, 15.25], [-1.47, 1.47, 15.24], [1.46, 4.39, 17.36], [-0.01, 2.93, 17.18], [-2.87, 2.88, 31.32], [0.05, 2.88, 31.69], [0.05, 2.88, 28.74], [-2.87, 2.88, 28.61], [-2.87, 2.88, 25.82], [0.06, 2.88, 25.82], [0.05, 2.88, 22.95], [-2.87, 2.88, 22.95], [-2.9, 2.91, 20.01], [0.03, 2.9, 20.16]], "largest_force_eV_per_A": 0.062}, "run_times": ["structure search with the learned potential PET-MAD and D3 (34 atoms): 102 s on 16 vCPUs (AMD EPYC).", "r²SCAN+rVV10 relaxation of a slab in our DFT code, 5 runs (10 to 34 atoms): 16 to 122 s each on 16 vCPUs (AMD EPYC, Intel Xeon).", "r²SCAN+rVV10 single point of a slab in our DFT code, 5 runs (10 to 34 atoms): 13 to 49 s each on 16 vCPUs (AMD EPYC)."]}